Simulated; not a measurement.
{"material": "P6₃mc Ru₇B₃(0001) on P-3m1 PtSe₂(0001)", "family": "joints between two conductors", "design": {"substrate": "PtSe2", "film": "Ru7B3", "fit": 1}, "method": "One abrupt interface between two stoichiometric slabs in vacuum, at 0 K, with the film strained to the substrate. Indices are on the axes of each space group's standard setting. Each crystal was relaxed beforehand in r²SCAN+rVV10 in VASP. The learned potential PET-MAD ranked its faces and endings, and with D3 chose the arrangement, and but for magnetic metals and some other magnets set the film's thinning and inner displacements and each slab's far face, which DFT holds as they are. r²SCAN+rVV10 in our DFT code (PAW, 480 eV, dipole correction) relaxed up to 6 Å on each side of the interface, and the same atoms of each slab alone, for up to three pairs of endings. The values are those of the pair with the highest work of separation less the cost of its two cuts, which is the potential's less what the bare slabs gain in DFT.", "check_against_measurements": {"summary": "The works were compared with published values for 30 pairs. The 6 pairs of solid elements, whose values rest on estimated surface energies, were 0.27 J/m² off (root mean square), but the 24 of a metal on a carbide, nitride or boride, mostly measured as liquid drops and then raised by 28% (the median by which the solid metals' calculated surface energies exceed their liquids' measured surface tensions), were 1.3 J/m² too high on average, and their differences hardly beat predicting none (1.15 against 1.26 J/m²). The work functions of 41 faces, nearly all of elements, were 0.31 eV off, and 0.11 eV too low on average. Works between other compounds, and the distance, are unchecked. About a fifth of the library was added after this comparison: most of its magnets, ordered alloys and semimetals, every crystal of over 24 atoms, and those with Pr, Nd or a noble gas.", "properties": {"work of separation": {"bar": "missed, with an error in a change of 1.18 J/m², against a bar of 0.45 and 1.44 for predicting no change", "least_change_taken_as_resolved": "1.45 J/m²"}, "contact potential": {"bar": "missed, with an error in a change of 0.41 eV, against a bar of 0.30 and 0.82 for predicting no change", "least_change_taken_as_resolved": "0.45 eV"}}}, "warnings": ["Nothing tests how far the two crystals would react in time, or whether this interface could be grown. Other faces, endings or oxygen contents can give very different values."], "caution": "Some of these results are doubtful; see the notes after them.", "substrate": {"formula": "PtSe2", "space_group": "P-3m1", "lattice_lengths_A": [3.73, 3.73, 5.346], "face": "(0001)", "cells_in_the_ending": 1, "outer_planes_before_relaxing": "Se, Pt at 1.3 Å, Se at 2.6 Å", "on_the_relaxed_bare_face": "each element's outermost atom lies at a depth of 0.0 Å for Se and 1.3 Å for Pt", "bare_work_function_eV": 4.95}, "film": {"formula": "Ru7B3", "space_group": "P6_3mc", "lattice_lengths_A": [7.454, 7.454, 4.7], "face": "(0001)", "cells_in_the_ending": 1, "outer_planes_before_relaxing": "Ru₄, Ru₃ at 0.8 Å, B₃ at 1.2 Å, Ru₄ at 2.4 Å", "on_the_relaxed_bare_face": "each element's outermost atom lies at a depth of 0.0 Å for Ru and 1.1 Å for B", "note": "The lattice lengths are the unstrained crystal's, and the bare levels the strained film's.", "bare_work_function_eV": 4.7}, "fit": "1 cell of Ru₇B₃(0001) on 4 of PtSe₂(0001), with [2-1-10] along [11-20], in 48.2 Å² and 86 atoms; the film is strained by +0.1% and +0.1% in the plane and +0.0% along its normal", "values": {"work_of_separation_J_per_m2": 2.18, "shortest_distance_across_A": 2.42, "contact_potential_eV": -0.25}, "standard_errors": {"contact_potential_eV": 0.17}, "definitions": {"work_of_separation_J_per_m2": "The energy to part the interface into two relaxed slabs, with the film still strained.", "shortest_distance_across_A": "The shortest distance between an atom of the substrate and one of the film.", "contact_potential_eV": "The film's work function less the substrate's, on the bare faces that join.", "standard_errors": "Rough allowances for tied endings, a field in a slab, charge in r²SCAN's bands or a semimetal's gap on the k-mesh. They aren't statistical, and leave out the method's own error."}, "search": ["the learned potential PET-MAD, with D3's dispersion, relaxed 32 placings of 2 pairs of endings, and has a work of separation of 2.43 J/m² for this one", "PtSe₂ ends, before relaxing and in one cell of its face, in Se, Pt at 1.3 Å, Se at 2.6 Å", "Ru₇B₃ ends, before relaxing and in one cell of its face, in Ru₄, Ru₃ at 0.8 Å, B₃ at 1.2 Å, Ru₄ at 2.4 Å"], "other_endings": ["in the same DFT with Ru₇B₃ ending in Ru₃, B₃ at 0.4 Å, Ru₄ at 1.5 Å, Ru₃ at 2.3 Å, which ranks 0.79 J/m² behind: contact potential +0.19 eV and work of separation 1.67 J/m², with a bare work function of 5.14 eV for Ru₇B₃ and Ru–Se nearest across (its joined cell's furthest atom, of Ru, moved 0.40 Å)"], "bonding": "shortest distance across 2.42 Å (Ru–Se, the film's atom first); contacts within 1.17 times their covalent radii and 0.7 Å of both atoms' shortest: Ru–Se 31.1 per nm² at 2.42–3.08 Å, Ru–Pt 6.2 per nm² at 3.01–3.09 Å", "structure": {"cell_A": [[7.461, 0.0, 0.0], [-3.73, 6.461, 0.0], [0.0, 0.0, 38.4]], "symbols": "Se Pt Se Se Pt Se Se Pt Se Se Pt Se Se Pt Se Se Pt Se Se Pt Se Se Pt Se Se Pt Se Se Pt Se Se Pt Se Se Pt Se B B B Ru Ru Ru Ru Ru Ru Ru B B B Ru Ru Ru Ru Ru Ru Ru B B B Ru Ru Ru Ru Ru Ru Ru B B B Ru Ru Ru Ru Ru Ru Ru B B B Ru Ru Ru Ru Ru Ru Ru", "substrate_atoms": 36, "positions_from_the_learned_potential_A": [[1.87, 1.08, 6.7], [-3.72, 6.46, 8.01], [0.0, 2.15, 9.29], [1.87, 1.08, 11.99], [0.0, 0.0, 13.3], [0.0, 2.15, 14.6], [1.85, 1.06, 17.11], [0.03, 0.02, 18.44], [-0.05, 2.13, 19.94], [0.01, 4.31, 6.7], [-1.86, 3.23, 8.01], [-1.86, 5.38, 9.29], [0.0, 4.31, 11.99], [-1.87, 3.23, 13.3], [-1.87, 5.38, 14.6], [-0.01, 4.29, 17.13], [5.6, 3.23, 18.43], [-1.92, 5.35, 19.94], [5.6, 1.08, 6.7], [0.01, 6.46, 8.01], [3.73, 2.15, 9.29], [5.6, 1.08, 11.99], [3.73, 0.0, 13.3], [3.73, 2.15, 14.6], [5.66, 1.09, 17.08], [0.02, 6.43, 18.38], [3.65, 2.1, 19.55], [3.74, 4.31, 6.7], [1.87, 3.23, 8.01], [1.87, 5.38, 9.29], [3.73, 4.31, 11.99], [1.87, 3.23, 13.3], [1.87, 5.38, 14.6], [3.77, 4.35, 17.07], [1.86, 3.25, 18.38], [1.93, 5.42, 19.77], [1.81, 1.03, 31.7], [3.5, 3.95, 31.7], [5.18, 1.03, 31.7], [-2.57, 5.51, 31.48], [2.1, 5.51, 31.47], [-0.23, 1.46, 31.48], [-0.23, 4.16, 30.78], [4.95, 2.85, 30.85], [3.5, 0.32, 30.85], [2.04, 2.85, 30.85], [-1.83, 5.08, 29.61], [1.36, 5.08, 29.61], [-0.23, 2.32, 29.61], [1.17, 0.66, 29.32], [3.5, 4.69, 29.32], [5.82, 0.66, 29.32], [3.49, 2.01, 28.51], [1.18, 3.34, 28.43], [-1.65, 3.34, 28.43], [-0.24, 5.79, 28.43], [1.89, 1.08, 27.34], [3.5, 3.86, 27.34], [5.1, 1.08, 27.34], [-2.59, 5.51, 26.93], [2.11, 5.52, 26.93], [-0.23, 1.44, 26.93], [-0.23, 4.17, 26.14], [4.87, 2.79, 26.09], [3.49, 0.42, 26.08], [2.12, 2.8, 26.08], [-1.83, 5.12, 25.0], [1.38, 5.1, 24.99], [-0.21, 2.3, 25.0], [1.13, 0.64, 24.54], [3.49, 4.74, 24.54], [5.87, 0.63, 24.53], [3.52, 2.03, 23.76], [1.18, 3.35, 23.73], [-1.61, 3.36, 23.78], [-0.22, 5.79, 23.72], [1.9, 1.07, 22.59], [3.45, 3.88, 22.58], [5.08, 1.02, 22.59], [-2.55, 5.48, 22.33], [2.06, 5.48, 22.22], [-0.24, 1.49, 22.34], [-0.3, 4.11, 21.64], [4.86, 2.78, 21.47], [3.43, 0.34, 21.33], [2.03, 2.76, 21.35]], "relaxed_positions_A": [[1.87, 1.08, 6.7], [-3.72, 6.46, 8.01], [0.0, 2.15, 9.29], [1.87, 1.08, 11.99], [0.0, 0.0, 13.3], [0.0, 2.15, 14.6], [1.78, 1.03, 17.11], [-0.04, -0.02, 18.44], [-0.07, 2.1, 19.91], [0.01, 4.31, 6.7], [-1.86, 3.23, 8.01], [-1.86, 5.38, 9.29], [0.0, 4.31, 11.99], [-1.87, 3.23, 13.3], [-1.87, 5.38, 14.6], [-0.06, 4.27, 17.12], [5.57, 3.22, 18.42], [-1.96, 5.36, 19.89], [5.6, 1.08, 6.7], [0.01, 6.46, 8.01], [3.73, 2.15, 9.29], [5.6, 1.08, 11.99], [3.73, 0.0, 13.3], [3.73, 2.15, 14.6], [5.6, 1.06, 17.1], [-0.04, 6.41, 18.36], [3.63, 2.09, 19.58], [3.74, 4.31, 6.7], [1.87, 3.23, 8.01], [1.87, 5.38, 9.29], [3.73, 4.31, 11.99], [1.87, 3.23, 13.3], [1.87, 5.38, 14.6], [3.72, 4.33, 17.1], [1.8, 3.22, 18.37], [1.84, 5.37, 19.81], [1.86, 1.05, 31.72], [3.55, 3.97, 31.72], [5.23, 1.05, 31.72], [-2.52, 5.53, 31.5], [2.15, 5.53, 31.49], [-0.18, 1.49, 31.5], [-0.18, 4.18, 30.8], [5.0, 2.87, 30.87], [3.54, 0.35, 30.87], [2.09, 2.87, 30.87], [-1.78, 5.1, 29.63], [1.41, 5.11, 29.63], [-0.18, 2.34, 29.63], [1.22, 0.68, 29.34], [3.54, 4.72, 29.34], [5.87, 0.68, 29.34], [3.54, 2.03, 28.53], [1.23, 3.37, 28.45], [-1.6, 3.36, 28.45], [-0.19, 5.82, 28.45], [1.94, 1.1, 27.36], [3.55, 3.88, 27.36], [5.14, 1.1, 27.36], [-2.54, 5.53, 26.95], [2.16, 5.54, 26.95], [-0.18, 1.47, 26.95], [-0.18, 4.19, 26.15], [4.93, 2.82, 26.12], [3.54, 0.43, 26.11], [2.16, 2.83, 26.11], [-1.79, 5.13, 25.01], [1.42, 5.12, 25.01], [-0.17, 2.33, 25.02], [1.2, 0.67, 24.58], [3.54, 4.75, 24.59], [5.9, 0.67, 24.59], [3.56, 2.04, 23.84], [1.25, 3.37, 23.76], [-1.6, 3.36, 23.8], [-0.17, 5.84, 23.76], [1.98, 1.12, 22.59], [3.52, 3.86, 22.61], [5.11, 1.09, 22.6], [-2.53, 5.52, 22.36], [2.14, 5.53, 22.31], [-0.19, 1.48, 22.37], [-0.21, 4.16, 21.77], [4.98, 2.85, 21.43], [3.51, 0.32, 21.34], [2.05, 2.84, 21.35]], "largest_force_eV_per_A": 0.061}, "notes_on_the_results": {"warnings": ["PtSe₂ has few states at its Fermi level, which its faces, strain or doping can therefore move, and it's calculated without spin–orbit coupling. On this k-mesh its slab shows a gap of 0.34 eV, within which that level is unsure, and the standard errors allow half of it.", "The calculated cell of PtSe₂ differs in shape from its measured one by over 5%, so the fit and the strains may not be the real crystal's."]}, "run_times": ["structure search with the learned potential PET-MAD and D3 (86 atoms): 161 s on 16 vCPUs (AMD EPYC).", "r²SCAN+rVV10 relaxation of a slab in our DFT code, 5 runs (36 to 86 atoms): 88 to 798 s each on 16 vCPUs (Intel Xeon).", "r²SCAN+rVV10 single point of a slab in our DFT code, 2 runs (86 atoms): 349 to 395 s each on 60 vCPUs (Intel Xeon).", "r²SCAN+rVV10 single point of a slab in our DFT code, 3 runs (36 to 50 atoms): 158 to 248 s each on 16 vCPUs (Intel Xeon)."]}